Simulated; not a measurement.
{"formula": "Ti9Se2", "space_group": "Pbam", "property": "a calculation that gave no result", "of": {"calculation": "the phonons' Boltzmann equation", "settings": {"functional": "r2SCAN", "temperature": 300, "grain": 100}}, "method": {"name": "the phonons' Boltzmann equation, for the crystal as relaxed in r²SCAN", "program": "dft"}, "notes": ["The remaining notes are on the crystal's structure and ground state.", "r²SCAN can give a metal moments that are too large, or that the real one lacks, and can choose the wrong order."], "structure": {"cell": {"a": 6.856, "b": 15.548, "c": 3.439}, "sites": [["Ti", "2a", 0, 0, 0], ["Ti", "4g", 0.1092, 0.4203, 0], ["Ti", "4g", 0.2195, 0.2095, 0], ["Ti", "4h", 0.0992, 0.8599, 0.5], ["Ti", "4h", 0.2165, 0.5555, 0.5], ["Se", "4h", 0.0159, 0.3019, 0.5]], "relaxed_in": "r²SCAN", "starting_structure": "a calculated one from the Materials Project"}, "ground_state": {"method": "r²SCAN", "program": "dft", "energy_above_hull_meV_per_atom": 8, "magnetic_order": "antiferromagnetic"}, "notes_on_the_results": {"notes": ["The conductivity isn't settled, since in 1 of the first 2 pairs of displaced supercells the electrons settled with other magnetic moments than the crystal's at rest. The supercells have other k-points and another smearing than the ground state, which can change a metal's moments too."]}, "run_times": {"this_calculation": ["Drawing of randomly displaced supercells: 2 s on 4 vCPUs (AMD EPYC).", "r²SCAN single point, 4 runs (spin-polarised): from 9.1 min (132 atoms, 16 k-points) to 25 min (220 atoms, 2×2×2 k-mesh) on 32 vCPUs, summing to 65 min.", "Together these used 35 vCPU-hours."]}}